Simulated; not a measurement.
{"formula": "ScZrSe2", "space_group": "Imm2", "property": "relaxed structure and formation energy", "method": {"name": "r²SCAN", "program": "dft", "known_error": "On compounds other than oxides and halides in our tests, it missed measured formation enthalpies by 0.06 eV per atom and volumes by 1.6% on average. Its competing phases and elements may have used any of our builds. Put on one zero, their energies agreed within 0.13 meV per atom in nine of ten, but about one magnetic run in fifty ended in another state."}, "notes": ["A learned potential took the relaxation's first steps, and DFT finished it. No distortion of lower symmetry was looked for, except any that an order of spins or orbitals brings, so the crystal may be unstable against one.", "The hull is built from a list of measured and predicted phases of these elements, in the same method. Most of those were relaxed by a learned potential and then loosely by DFT, which in a few left the potential's cell as it was.", "In our tests the cohesive energies of 22 transition metals missed by 0.4 eV per atom on average, and a compound carries its elements' errors in proportion.", "The states at the Fermi level are averaged over about 0.1 eV.", "A label such as Se1 counts that element's sites, in the structure's order.", "Our list of phases has no other structure of this formula, so none was compared.", "r²SCAN can give a metal moments that are too large, or that the real one lacks, and can choose the wrong order."], "caution": "Some of these results are doubtful; see the notes after them.", "structure": {"cell": {"a": 3.575, "b": 3.623, "c": 12.573}, "sites": [["Sc", "2a", 0, 0, 0], ["Zr", "2b", 0, 0.5, 0.258], ["Se", "2a", 0, 0, 0.4209], ["Se", "2b", 0, 0.5, 0.6688]], "relaxed_in": "r²SCAN", "before_relaxation": {"source": "a calculated one from the Alexandria database", "space_group": "Imm2", "cell": {"a": 3.587, "b": 3.627, "c": 12.606}, "sites": [["Sc", "2a", 0, 0, 0], ["Zr", "2b", 0, 0.5, 0.2573], ["Se", "2a", 0, 0, 0.4202], ["Se", "2b", 0, 0.5, 0.6678]]}}, "values": {"formation_energy_eV_per_atom": -1.615, "energy_above_hull_meV_per_atom": 80, "cohesive_energy_eV_per_atom": 5.31, "band_gap_eV": 0.0, "states_at_fermi_level_per_eV_per_atom": 0.33, "unenhanced_sommerfeld_coefficient_mJ_per_K2_per_mol_of_atoms": 0.79, "density_g_per_cm3": 6.0, "volume_Å3_per_atom": 20.36, "magnetic_order": "ferromagnetic", "kind_of_order_is_decided_in_this_method": false, "net_moment_μB_per_formula_unit": 0.74, "dimensions_of_bonding": 3, "is_polar": true, "nearest_neighbours_Å": {"Sc–Se": 2.73, "Zr–Se": 2.73}, "neighbours": {"Sc": "6 Se (4 at 2.73 and 2 at 2.78 Å), 4 Zr (2 at 3.53 and 2 at 3.72 Å) and 4 Sc (2 at 3.58 and 2 at 3.62 Å) [ScSe₆ trigonal prism]", "Zr": "6 Se (2 at 2.73 and 4 at 2.78 Å), 4 Sc (2 at 3.53 and 2 at 3.72 Å) and 4 Zr (2 at 3.58 and 2 at 3.62 Å) [ZrSe₆ trigonal prism]", "Se1": "4 Sc at 2.73 Å and 2 Zr at 2.73 Å", "Se2": "2 Sc at 2.78 Å and 4 Zr at 2.78 Å"}, "lowest_mixture_of_other_formulas": [{"formula": "ScSe", "space_group": "P6_3/mmc", "share_of_atoms": 0.5, "formation_energy_eV_per_atom": -1.836, "structure_is_by_analogy": true}, {"formula": "ZrSe", "space_group": "P-6m2", "share_of_atoms": 0.5, "formation_energy_eV_per_atom": -1.554, "structure_is_from": "the Materials Project"}], "energy_above_that_mixture_meV_per_atom": 80}, "notes_on_the_results": {"notes": ["Through its 6 Se, Sc shares faces with 2 Sc, edges with 2 Sc and 4 Zr, and corners with 4 Sc (Sc–Se–Sc 137°) and 8 Zr. Through its 6 Se, Zr shares faces with 2 Zr, edges with 4 Sc and 2 Zr, and corners with 8 Sc and 4 Zr (Zr–Se–Zr 132°).", "The formation energy is relative to hcp Sc (ferromagnetic in r²SCAN, unlike the real metal; the moments lower that metal by about 40 meV per Sc atom), ω-Zr (lower in r²SCAN than its usual form) and trigonal Se.", "The ScSe in the mixture lies 33 meV per atom below a measured form, which is in space group Fm-3m (COD 1537916).", "The magnetic order is undecided, since the lowest states are too close to rank with confidence."]}, "run_times": {"relaxation_and_ground_state": ["The learned potential PET-MAD, first guess at the structure, which DFT may not use (4 atoms): 8 s on 4 vCPUs (AMD EPYC).", "r²SCAN single point, 9 runs: from 6 s (4 atoms, 392 k-points, light settings) to 27 s (8 atoms, 196 k-points, spin-polarised, light settings) on 4 vCPUs (AMD EPYC), summing to 1.9 min.", "r²SCAN single point, 7 runs (spin-polarised): from 10 s (8 atoms, 240 k-points, light settings) to 34 s (8 atoms, 1,344 k-points) on 16 vCPUs (AMD EPYC), summing to 1.9 min.", "r²SCAN relaxation, 3 runs (spin-polarised): from 12 s (4 atoms, 480 k-points, 6 steps) to 56 s (8 atoms, 1,344 k-points, 5 steps) on 16 vCPUs (AMD EPYC), summing to 1.8 min.", "r²SCAN single point with band energies (4 atoms, 2,688 k-points, bands at 420 k-points, spin-polarised): 25 s on 16 vCPUs (AMD EPYC).", "Together these used 74 vCPU-minutes."]}}